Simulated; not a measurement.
{"formula": "NaLiTcF6", "space_group": "P-31c", "property": "Bader charges", "method": {"name": "r²SCAN, with Bader's analysis of the density", "program": "our DFT code", "known_error": "In our tests on over 100 crystals, our DFT code's and VASP's mean charges of an element differed by 0.01 e in the median, and by about 0.3 e at most, in perchlorates, where our DFT code's match a calculation with all the electrons."}, "notes": ["A Bader charge is not an oxidation state: in a salt it's usually smaller, and in an alloy it also counts how the atoms share the space.", "Our own script averages the atoms' charges, and gives any maximum of the density on a bond between two like atoms of a non-metal or metalloid to those atoms.", "The remaining notes are on the crystal's structure and ground state.", "r²SCAN can choose the wrong magnetic order, or give one to a crystal that really has none."], "caution": "The crystal's structure or ground state is in some doubt; see the notes after the results.", "values": {"mean_charges_e": {"Na": 0.92, "Li": 0.92, "Tc": 2.41, "F": -0.71}, "mean_basin_volumes_Å3": {"Na": 8.3, "Li": 2.9, "Tc": 10.5, "F": 15.3}}, "structure": {"cell": {"a": 5.189, "c": 9.749}, "sites": [["Na", "2b", 0, 0, 0], ["Li", "2c", "1/3", "2/3", 0.25], ["Tc", "2d", "2/3", "1/3", 0.25], ["F", "12i", 0.0121, 0.362, 0.6407]], "relaxed_in": "r²SCAN", "starting_structure": "a calculated one from the Alexandria database"}, "ground_state": {"method": "r²SCAN", "program": "our DFT code", "energy_above_hull_meV_per_atom": 8, "magnetic_order": "ferromagnetic", "kind_of_order_is_decided_in_this_method": false}, "notes_on_the_results": {"notes": ["The remaining notes are on the crystal's structure and ground state.", "The magnetic order is undecided, since the lowest states are too close to rank with confidence.", "Without a U, the gap in r²SCAN of a compound with moments on an open d shell can be several times too narrow."]}, "run_times": {"this_property": ["Our DFT code, r²SCAN single point with Bader charges (18 atoms, 196 k-points, spin-polarised): 8 s on 16 vCPUs (AMD EPYC)."]}}